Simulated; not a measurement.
{"formula": "RaSb2F12", "space_group": "C2", "property": "relaxed structure and formation energy", "method": {"name": "r²SCAN+rVV10", "program": "dft", "known_error": "On layered crystals in our tests, it missed measured formation enthalpies by 0.08 eV per atom and volumes by 1.9% on average; but in 131 F-rich crystals, r²SCAN+rVV10, mostly without a U, made every volume smaller than the measured one, by 6% on average."}, "notes": ["The values with spin–orbit coupling rest on a further run, with no atom moved. All the others leave it out.", "The hull is built from a list of measured and predicted phases of these elements, in the same method. Most of those were relaxed by a learned potential and then loosely by DFT, which in a few left the potential's cell as it was.", "A label such as F1 counts that element's sites, in the structure's order.", "The formation energy is relative to bcc Ra, rhombohedral Sb and F₂ molecules.", "Nearly all the compounds of Ra from which the hull is built are copies of like elements' compounds, so a missing competing phase is likelier than usual.", "Radium has no stable isotope, so this crystal is radioactive.", "The gap of a halide in r²SCAN+rVV10 is typically 25 to 35% too narrow, by our tests."], "values": {"formation_energy_eV_per_atom": -2.899, "energy_above_hull_meV_per_atom": 0, "cohesive_energy_eV_per_atom": 4.09, "band_gap_eV": 5.94, "gap_is_direct": false, "least_direct_gap_eV": 5.96, "density_g_per_cm3": 4.9, "volume_Å3_per_atom": 15.77, "magnetic_order": "none", "formation_energy_with_spin_orbit_eV_per_atom": -2.892, "band_gap_with_spin_orbit_eV": 5.95, "least_direct_gap_with_spin_orbit_eV": 5.96, "dimensions_of_bonding": 2, "is_polar": true, "nearest_neighbours_Å": {"Sb–F": 1.85, "Ra–F": 2.81}, "neighbours": {"Ra": "12 F at 2.81 to 3.07 Å", "Sb": "6 F at 1.85 to 1.96 Å [SbF₆ octahedron, angles 82 to 97°]", "F1 and F5": "1 Sb at 1.94 to 1.96 Å and 2 Ra at 2.81 to 3.07 Å", "F2 and F4": "1 Sb at 1.85 to 1.86 Å", "F3 and F6": "1 Sb at 1.89 to 1.90 Å and 1 Ra at 2.86 to 2.90 Å"}, "shortest_distances_of_other_pairs_Å": {"Ra–Sb": 3.79}, "lowest_mixture_of_other_formulas": [{"formula": "RaSbF7", "space_group": "P2_1/c", "share_of_atoms": 0.6, "formation_energy_eV_per_atom": -3.09, "structure_is_by_analogy": true}, {"formula": "SbF5", "space_group": "I4/m", "share_of_atoms": 0.4, "formation_energy_eV_per_atom": -2.438, "structure_is_by_analogy": true}], "energy_above_that_mixture_meV_per_atom": -70}, "structure": {"cell": {"a": 4.987, "b": 9.894, "c": 9.735, "beta": 100.08}, "sites": [["Ra", "2a", 0, 0, 0], ["Sb", "4c", 0.0182, 0.2987, 0.7314], ["F", "4c", 0.0821, 0.4415, 0.1501], ["F", "4c", 0.1491, 0.1529, 0.6426], ["F", "4c", 0.1788, 0.9108, 0.2805], ["F", "4c", 0.2117, 0.3661, 0.4236], ["F", "4c", 0.2378, 0.2385, 0.9073], ["F", "4c", 0.244, 0.691, 0.7912]], "relaxed_in": "r²SCAN+rVV10", "before_relaxation": {"source": "a guess, made by putting other elements into another crystal's structure, with its cell estimated from like compounds, by learned potentials and a fit to DFT's volumes", "space_group": "P1", "cell": {"a": 5.307, "b": 5.752, "c": 9.447, "alpha": 74.03, "beta": 73.93, "gamma": 63.29}, "sites": [["Ra", "1a", 0, 0, 0], ["Sb", "1a", 0.5256, 0.5157, 0.2803], ["Sb", "1a", 0.8505, 0.7098, 0.7274], ["F", "1a", 0.0127, 0.5281, 0.9105], ["F", "1a", 0.0634, 0.9162, 0.7054], ["F", "1a", 0.1284, 0.7496, 0.3055], ["F", "1a", 0.1474, 0.4397, 0.6295], ["F", "1a", 0.4539, 0.2097, 0.3446], ["F", "1a", 0.4678, 0.5086, 0.0846], ["F", "1a", 0.5591, 0.957, 0.8578], ["F", "1a", 0.5924, 0.8292, 0.1719], ["F", "1a", 0.6074, 0.5326, 0.4558], ["F", "1a", 0.6306, 0.4989, 0.7948], ["F", "1a", 0.6731, 0.9146, 0.5649], ["F", "1a", 0.9245, 0.3157, 0.2073]]}}, "notes_on_the_results": {"notes": ["DFT reaches this structure both by itself and after a learned potential has taken the relaxation's first steps. No distortion of lower symmetry was looked for, except any that an order of spins or orbitals brings, so the crystal may be unstable against one.", "The crystal's relaxation began in space group P1 with 15 atoms in the primitive cell, and ended within 0.03 Å of the higher symmetry of space group C2.", "Through its 12 F, Ra shares faces with 2 Sb, edges with 2 Ra and 2 Sb, and corners with 4 Ra and 2 Sb. Through its 6 F, Sb shares a face with 1 Ra, an edge with 1 Ra, and a corner with 1 Ra.", "The strongest bonds, judged by their lengths, form layers, and the shortest contact between those is F–F at 2.79 Å.", "No other structure of this formula was found to lie lower.", "No moments survive from a start with parallel spins.", "The band gap is indirect, from the zone-boundary point k = (0.5, 0.5, −0.5) to Γ. The least direct gap lies at Γ. Here k is in the reciprocal axes of the conventional cell."]}, "run_times": {"relaxation_and_ground_state": ["The learned potential PET-MAD, first guess at the structure, which DFT may not use (15 atoms): 18 s on 4 vCPUs (AMD EPYC).", "r²SCAN+rVV10 single point, 2 runs (15 atoms, 48 k-points, spin-polarised): 51 to 80 s each on 16 vCPUs (Intel Xeon).", "r²SCAN+rVV10 single point (15 atoms, 32 k-points): 48 s on 4 vCPUs (Intel Xeon).", "r²SCAN+rVV10 relaxation, 5 runs (15 atoms): from 28 s (48 k-points, 3 steps) to 6.6 min (32 k-points, 22 steps) on 16 vCPUs, summing to 13 min.", "r²SCAN+rVV10 single point with band energies, 2 runs (15 atoms, 48 k-points): 18 s (bands at 51 k-points) and 24 s (bands at 169 k-points) on 16 vCPUs (AMD EPYC).", "r²SCAN+rVV10+SOC single point with band energies (15 atoms, 32 k-points, bands at 13 k-points): 69 s on 16 vCPUs (Intel Xeon).", "Together these used 4.6 vCPU-hours."]}}